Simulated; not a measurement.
{"formula": "GaS", "space_group": "P6_3/mmc", "property": "sound speeds, the Debye temperature, and rough estimates of the thermal conductivity", "method": {"name": "Christoffel's equation for sound, starting from the crystal as relaxed in MS2", "program": "VASP 6.6.1", "run_in": "MS2", "by_quantity": ["Debye temperature, longitudinal speed of sound, transverse speed of sound: MS2, from the elastic constants"], "in_general": "The elastic constants, from strained cells in the ground state's own method, give the speeds and the Debye temperature. Cahill's model gives the conductivity of a glass, and Slack's formula a rough one for the crystal, with no scattering calculated and the anharmonicity guessed from Poisson's ratio. In our test on 51 measured crystals, with r²SCAN's elastic constants, Slack's was typically off by a factor of 2.6, either way. The ground state's own program gives the stresses. Our own scripts fit the elastic constants to them, and apply the published formulas.", "caveats": ["MS2 has no long-range dispersion forces, so any speed that rests on contacts between neutral layers, chains or molecules is unsure."]}, "notes": ["MS2 has no long-range dispersion forces, so any speed that rests on contacts between neutral layers, chains or molecules is unsure."], "caution": "Some of these results are doubtful; see the notes after them.", "structure": {"cell": {"a": 3.581, "c": 16.712}, "sites": [["Ga", "4f", "1/3", "2/3", 0.1768], ["S", "4f", "1/3", "2/3", 0.6122]], "relaxed_in": "MS2", "starting_structure": "a measured one from the Crystallography Open Database"}, "values": {"longitudinal_sound_speed_of_a_polycrystal_in_km/s": 3.0, "shear_sound_speed_of_a_polycrystal_in_km/s": 1.82, "Debye_mean_of_the_sound_speeds_in_km/s": 0.94, "highest_sound_speed_in_any_direction_in_km/s": 5.51, "lowest_sound_speed_in_any_direction_in_km/s": 0.65, "acoustic_impedance_of_a_polycrystal_in_MRayl": 10.9, "Debye_temperature_from_the_elastic_constants_in_K": 99, "least_lattice_thermal_conductivity_at_300_K_by_Cahill's_model_in_W/(m_K)": 0.44, "lattice_thermal_conductivity_at_300_K_by_Slack's_formula_in_W/(m_K)": 0.2}, "notes_on_the_results": {"notes": ["Sound, from the elastic constants by VASP's MS2: in a polycrystal 3.00 km/s lengthwise and 1.82 in shear, from a bulk modulus of 16.6 GPa, a shear modulus of 12.1 GPa and a density of 3.64 g/cm³. Its acoustic impedance is 10.9 MRayl.", "The three waves' speeds in km/s are 5.51, 3.39 and 0.68 along a; 0.68, 0.68 and 0.67 along c. Over all directions they range from 0.65 to 5.51.", "Debye temperature: 99 K, from a mean speed of 0.94 km/s, which is over the single crystal's directions and weights the slowest waves most.", "Cahill's model gives 0.44 W/(m K) at 300 K for the conductivity that its lattice would have as a glass, which is roughly the least that it could have.", "Slack's formula gives 0.22 W/(m K) at 300 K, for 8 atoms in the primitive cell and a Grüneisen parameter of 1.32, which is only guessed from Poisson's ratio, 0.21. No scattering of phonons was calculated. That is under the value for a glass, so one of the two estimates has failed here."]}, "run_times": {"this_calculation": ["The learned potential PET-OMat, finite-difference Hessian to precondition DFT's relaxation, 5 runs (8 atoms): 8 to 10 s each on 4 vCPUs (AMD EPYC), summing to 48 s.", "VASP, MS2 relaxation in a fixed cell for the elastic constants, 5 runs (8 atoms, 128 k-points): from 3.2 min (2 steps) to 16 min (7 steps) on 16 vCPUs, summing to 46 min.", "Together these used 12 vCPU-hours."]}}